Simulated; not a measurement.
{"formula": "ScPd2Ga2", "space_group": "Pmmn", "property": "orbital make-up of the electronic states", "method": {"name": "r²SCAN, with Löwdin's projections of the states", "program": "our DFT code", "known_error": "In our tests on 61 crystals, our DFT code and VASP agreed within 0.05 eV on a centre and 1 point on a share nine times in ten, but another choice of orbitals often changes a share by 10 to 60% of itself, and typically moves a centre by 0.1 eV, or by 0.3 for an early metal's d and 0.7 for a metal's p."}, "notes": ["Our DFT code projects the states on free atoms' orbitals, made orthogonal by Löwdin's method, and our own script averages over energy, so counts and shares are approximate.", "A shell's centre is the mean energy of the middle 80% of its filled states, over all its element's atoms, and its marks are the means around their 10% and 90% points. Its count includes its share of the bonds, so a formally empty shell has one too.", "Energies are from the Fermi level, and states are counted down to −12 eV, or −17 for Sc 3d, Ga 4s and Ga 4p. A shell may have gaps between its marks, so its centre is a mean and needn't be a level. Weight in a distant band can pull a mark far out, and the centre too.", "Densities of states are of both spins, and are converged to about 5%, except beside narrow peaks and in dips. Those at the Fermi level are averaged over about 0.1 eV, so beside a steep edge they take in its tail.", "The rest of the states lies in shells that aren't named, such as most elements' outer s, or in no orbital, as between the atoms. Most metals' empty p shells aren't projected on, so their neighbours' counts and shares take in part of that weight.", "The d shell of Sc is wide enough to take in part of the neighbours' states, so its weight in the filled states and at the Fermi level can be too high."], "structure": {"origin_choice": 2, "cell": {"a": 3.335, "b": 4.33, "c": 11.546}, "sites": [["Sc", "2a", 0.25, 0.25, 0.2488], ["Pd", "2a", 0.25, 0.25, 0.6468], ["Pd", "2b", 0.25, 0.75, 0.9697], ["Ga", "2a", 0.25, 0.25, 0.8614], ["Ga", "2b", 0.25, 0.75, 0.5249]], "relaxed_in": "r²SCAN", "starting_structure": "a calculated one from the Alexandria database"}, "values": {"filled_shells": {"Sc 3d": {"electrons_per_atom": 1.7, "centre_eV": -2.02, "lower_mark_eV": -5.5, "upper_mark_eV": -0.2}, "Pd 4d": {"electrons_per_atom": 9.3, "centre_eV": -3.53, "lower_mark_eV": -5.0, "upper_mark_eV": -1.9}, "Ga 4s": {"electrons_per_atom": 1.2, "centre_eV": -6.74, "lower_mark_eV": -9.3, "upper_mark_eV": -1.8}, "Ga 4p": {"electrons_per_atom": 2.3, "centre_eV": -3.3, "lower_mark_eV": -7.1, "upper_mark_eV": -0.6}}, "states_at_the_fermi_level_per_eV_per_atom": 0.51, "mean_states_per_eV_per_atom_in_ranges_from_the_fermi_level": {"−1.5 to 0 eV": 0.48, "−0.3 to 0 eV": 0.52, "0 to 0.3 eV": 0.49, "0 to 1.5 eV": 0.52}, "shares_at_the_fermi_level_percent": {"Sc 3d": 36, "Ga 4p": 32, "Pd 4d": 19, "Ga 4s": 4, "the rest": 8}, "states_at_the_fermi_level_per_eV_per_atom_of_its_element": {"Sc 3d": 0.92, "Pd 4d": 0.25, "Ga 4s": 0.057, "Ga 4p": 0.41}}, "ground_state": {"method": "r²SCAN", "program": "our DFT code", "energy_above_hull_meV_per_atom": 87, "magnetic_order": "none"}, "notes_on_the_results": {"notes": ["Within 1.5 eV of the Fermi level the density of states, per eV and atom and averaged over about 0.1 eV, is highest (0.69) at the lower end of that range. Within 1.5 eV of the Fermi level it is lowest (0.38) at −0.95 eV."]}, "run_times": {"this_property": ["Our DFT code, r²SCAN single point with density of states (10 atoms, 264 k-points, 1,800-point k-mesh for the density of states): 49 s on 16 vCPUs (Intel Xeon)."]}}